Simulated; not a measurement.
{"formula": "GdNi", "space_group": "Cmcm", "property": "relaxed structure and ground state", "method": {"name": "PBE", "program": "dft", "in_general": "The crystal is relaxed with density functional theory in a plane-wave PAW code, using PBE, a GGA functional, with spin. DFT starts from a learned potential's guess (PET-MAD or PET-OMat) where that lies near the starting structure, and from the starting structure too where the guess goes far. A few collinear magnetic orders are tried wherever a moment survives, and the relaxation keeps the starting symmetry unless such an order lowers it. All this is at 0 K, for perfectly ordered crystals, without zero-point energy, spin–orbit coupling, a Hubbard U or long-range dispersion forces."}, "structure": {"cell": {"a": 3.764, "b": 10.371, "c": 4.227}, "sites": [["Gd", "4c", 0, 0.1384, 0.25], ["Ni", "4c", 0, 0.4278, 0.25]], "relaxed_in": "PBE", "starting_structure": "a measured one from the Crystallography Open Database", "before_relaxation": {"space_group": "Cmcm", "cell": {"a": 3.778, "b": 10.365, "c": 4.221}, "sites": [["Gd", "4c", 0, 0.14, 0.25], ["Ni", "4c", 0, 0.428, 0.25]]}}, "values": {"volume_Å3_per_atom": 20.62, "density_g_per_cm3": 8.69, "formation_energy_eV_per_atom": -0.41, "band_gap_eV": 0.0, "magnetic_order": "antiferromagnetic", "net_spin_moment_μB_per_formula_unit": 0.0, "largest_atomic_spin_moment_μB": 6.98}, "measured": ["Measured at an unlisted temperature: a = 3.778 Å, b = 10.365 Å and c = 4.221 Å (Blanco et al., Journal of Physics: Condensed Matter 4, 8233, 1992; COD 1539780). The relaxed volume is 0.2% smaller. In the measured cell, the relaxed fractional coordinates put every atom within 0.02 Å of its measured place."], "notes_on_the_results": {"notes": ["Relaxed GdNi: space group Cmcm, 4 atoms in the primitive cell, 20.62 Å³ per atom, 8.69 g/cm³", "Neighbours: Gd has 7 Ni (2 at 2.88, 4 at 2.91 and 1 at 3.00 Å) and 8 Gd (2 at 3.57, 4 at 3.66 and 2 at 3.76 Å). Ni has 2 Ni at 2.59 Å (109° apart) and 7 Gd (2 at 2.88, 4 at 2.91 and 1 at 3.00 Å).", "Formation energy: −0.410 eV per atom, from hcp Gd (space group P6_3/mmc, antiferromagnetic in PBE, unlike the real metal) and ferromagnetic fcc Ni (space group Fm-3m).", "Magnetism: undecided, since the lowest states are too close to rank with confidence. One has a net moment of 7.2 μB per formula unit, and the results here are for another, which is antiferromagnetic, with no net moment. Spins are opposed in all of the Gd–Gd pairs at 3.57 Å and in half at 3.66 Å. The spins form (110) layers 1.0 to 2.6 Å apart, two up and two down. The moments within atomic spheres, whose radii are about 0.4 of each atom's shortest bond and so grow with it, are Gd ±6.98, Ni ±0.04 μB.", "This is the lowest state found from nine collinear starts. On the structure relaxed from parallel spins, rougher runs with fewer k-points give the states these energies in meV per Gd, by the share of Gd–Gd pairs that are opposed: this order (all at 3.57 Å, half at 3.65 Å and all at 3.78 Å), −3.5; half at 3.57 Å, half at 3.65 Å and all at 3.78 Å, −0.7; parallel, 0; half at 3.57 Å, half at 3.65 Å and none at 3.78 Å, +3.4. With each relaxed and with the full k-points, this state lies 3.9 meV per Gd below parallel spins. The list leaves out further states, from +4.7 up.", "Band gap (PBE): none, so it is a metal. The density of states at the Fermi level, averaged over about 0.1 eV, is 0.78 per eV per atom."]}, "run_times": {"this_calculation": ["PBE single point, 15 runs (spin-polarised): from 6 s (4 atoms, 420 k-points, light settings) to 31 s (8 atoms, 270 k-points, light settings) on 4 vCPUs, summing to 3.7 min.", "PBE single point (8 atoms, 1,280 k-points, spin-polarised): 32 s on 16 vCPUs (Intel Xeon).", "PBE relaxation (4 atoms, 480 k-points, spin-polarised, 6 steps): 21 s on 4 vCPUs (Intel Xeon).", "PBE relaxation, 2 runs (spin-polarised): 42 s (4 atoms, 2,560 k-points, 6 steps) and 71 s (8 atoms, 1,280 k-points, 5 steps) on 16 vCPUs (Intel Xeon).", "PBE single point with band energies (8 atoms, 1,280 k-points, bands at 388 k-points, spin-polarised): 39 s on 16 vCPUs (AMD EPYC).", "Together these used 65 vCPU-minutes."]}}